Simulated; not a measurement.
{"formula": "ZnAs2F8", "space_group": "C2/c", "property": "relaxed structure and formation energy", "method": {"name": "r²SCAN+rVV10", "program": "dft", "known_error": "On layered crystals in our tests, it missed measured formation enthalpies by 0.08 eV per atom and volumes by 1.9% on average; but in 131 F-rich crystals, r²SCAN+rVV10, mostly without a U, made every volume smaller than the measured one, by 6% on average. Its competing phases and elements may have used any of our builds. Put on one zero, their energies agreed within 0.13 meV per atom in nine of ten, but about one magnetic run in fifty ended in another state."}, "notes": ["A learned potential took the relaxation's first steps, and DFT finished it. No distortion of lower symmetry was looked for, except any that an order of spins or orbitals brings, so the crystal may be unstable against one.", "The hull is built from a list of measured and predicted phases of these elements, in the same method. Most of those were relaxed by a learned potential and then loosely by DFT, which in a few left the potential's cell as it was.", "A label such as F1 counts that element's sites, in the structure's order.", "The formation energy is relative to hcp Zn, grey As and F₂ molecules.", "Our list of phases has no other structure of this formula, so none was compared.", "The gap of a halide in r²SCAN+rVV10 is typically 25 to 35% too narrow, by our tests."], "structure": {"cell": {"a": 11.529, "b": 5.706, "c": 10.209, "beta": 113.14}, "sites": [["Zn", "4e", 0, 0.1731, 0.25], ["As", "8f", 0.1281, 0.3313, 0.6191], ["F", "8f", 0.0356, 0.357, 0.9304], ["F", "8f", 0.088, 0.1204, 0.4623], ["F", "8f", 0.1249, 0.1011, 0.7378], ["F", "8f", 0.1314, 0.3976, 0.2584]], "relaxed_in": "r²SCAN+rVV10", "before_relaxation": {"source": "a calculated one from the Alexandria database", "space_group": "C2/c", "cell": {"a": 12.235, "b": 5.847, "c": 10.608, "beta": 116.31}, "sites": [["Zn", "4e", 0, 0.179, 0.25], ["As", "8f", 0.1232, 0.3347, 0.6239], ["F", "8f", 0.0395, 0.3527, 0.9393], ["F", "8f", 0.0881, 0.1336, 0.4597], ["F", "8f", 0.1243, 0.0993, 0.7395], ["F", "8f", 0.1278, 0.4061, 0.2566]]}}, "values": {"formation_energy_eV_per_atom": -2.287, "energy_above_hull_meV_per_atom": 97, "cohesive_energy_eV_per_atom": 3.64, "band_gap_eV": 5.32, "gap_is_direct": true, "least_direct_gap_eV": 5.32, "density_g_per_cm3": 3.95, "volume_Å3_per_atom": 14.03, "magnetic_order": "none", "dimensions_of_bonding": 2, "is_polar": false, "nearest_neighbours_Å": {"As–F": 1.76, "Zn–F": 1.96}, "neighbours": {"Zn": "6 F (2 at 1.96, 2 at 2.02 and 2 at 2.16 Å) [ZnF₆ octahedron, uneven bonds, angles 84 to 101°]", "As": "4 F at 1.76 to 2.09 Å", "F1": "1 As at 1.76 Å", "F2": "1 As at 1.91 Å and 1 Zn at 2.02 Å (As–F–Zn 131°)", "F3": "1 As at 1.80 Å and 1 Zn at 2.16 Å (As–F–Zn 139°)", "F4": "1 Zn at 1.96 Å and 1 As at 2.09 Å (Zn–F–As 130°)"}, "lowest_mixture_of_other_formulas": [{"formula": "AsF3", "space_group": "Pna2_1", "share_of_atoms": 0.727, "formation_energy_eV_per_atom": -2.296, "structure_is_from": "the Materials Project"}, {"formula": "ZnF2", "space_group": "P4_2/mnm", "share_of_atoms": 0.273, "formation_energy_eV_per_atom": -2.619, "structure_is_from": "the Materials Project"}], "energy_above_that_mixture_meV_per_atom": 97}, "notes_on_the_results": {"notes": ["Through its 6 F, Zn shares corners with 6 As. Through its 4 F, As shares corners with 3 Zn.", "The strongest bonds, judged by their lengths, form layers, and the shortest contact between those is F–F at 2.79 Å.", "No moments survive from a start with parallel spins.", "The band gap is direct, at the zone-boundary point k = (1, 0, 0). Here k is in the reciprocal axes of the conventional cell."]}, "run_times": {"relaxation_and_ground_state": ["The learned potential PET-MAD, first guess at the structure, which DFT may not use (22 atoms): 12 s on 4 vCPUs (Intel Xeon).", "r²SCAN+rVV10 single point (22 atoms, 30 k-points, spin-polarised): 8 s on 16 vCPUs (AMD EPYC).", "r²SCAN+rVV10 relaxation, 2 runs (22 atoms): 12 s (120 k-points, 2 steps) and 25 s (30 k-points, 10 steps) on 16 vCPUs (AMD EPYC).", "r²SCAN+rVV10 single point with band energies (22 atoms, 30 k-points, bands at 77 k-points): 13 s on 16 vCPUs (AMD EPYC).", "r²SCAN+rVV10 single point with band energies (22 atoms, 30 k-points, bands at 5 k-points): 11 s on 4 vCPUs (AMD EPYC).", "Together these used 17 vCPU-minutes."]}}